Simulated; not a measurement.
{"formula": "C18H13NO2", "space_group": "P-1", "property": "refractive index and optical absorption", "method": {"name": "r²SCAN+rVV10 by independent particles, moved to HSE06's gap, without excitons, local fields, phonons or spin–orbit coupling", "program": "dft", "known_error": "In our tests on three crystals of molecules or rare-gas atoms the refractive index was 6 to 9% too high, partly because their relaxed cells are denser than the measured ones."}, "notes": ["Local fields, which are strong in a molecule or a molecular ion, would lower the index most along its bonds, and can halve the birefringence, though they hardly changed a carbonate's.", "The onsets rest on HSE06's gap, which is too narrow in such crystals, and leave out excitons, which lower a real edge and so take back much of that error, or reverse it. In our two tests, that gap lay 0.3 and 0.4 eV above the measured edge of absorption.", "Coordinates of k are in the reciprocal axes of the conventional cell."], "caution": "The crystal's structure or ground state is in some doubt; see the notes after the results.", "structure": {"cell": {"a": 7.051, "b": 9.127, "c": 10.404, "alpha": 80.62, "beta": 83.78, "gamma": 73.32}, "sites": [["C", "2i", -0.0124, 0.0948, 0.3335], ["C", "2i", 0.0913, 0.6771, 0.5613], ["C", "2i", 0.0999, 0.2794, 0.481], ["C", "2i", 0.1475, 0.7683, 0.6371], ["C", "2i", 0.1431, 0.6915, 0.1947], ["C", "2i", 0.1719, 0.8171, 0.1037], ["C", "2i", 0.1749, 0.5474, 0.1576], ["C", "2i", 0.179, 0.0507, 0.3758], ["C", "2i", 0.2318, 0.8031, 0.9742], ["C", "2i", 0.2355, 0.1443, 0.4488], ["C", "2i", 0.238, 0.5282, 0.0271], ["C", "2i", 0.2678, 0.6573, 0.9366], ["C", "2i", 0.2871, 0.4025, 0.9553], ["C", "2i", 0.2937, 0.2357, 0.9735], ["C", "2i", 0.3478, 0.7123, 0.6935], ["C", "2i", 0.3442, 0.4572, 0.8284], ["C", "2i", 0.3658, 0.1951, 0.8365], ["C", "2i", 0.3999, 0.3395, 0.7453], ["H", "2i", 0.0608, 0.9794, 0.7197], ["H", "2i", 0.0982, 0.7091, 0.2952], ["H", "2i", 0.1447, 0.3495, 0.54], ["H", "2i", 0.1475, 0.9286, 0.1358], ["H", "2i", 0.1531, 0.4505, 0.2275], ["H", "2i", 0.1484, 0.2146, 0.0009], ["H", "2i", 0.1997, 0.5736, 0.5349], ["H", "2i", 0.2554, 0.9007, 0.9067], ["H", "2i", 0.2832, 0.943, 0.3545], ["H", "2i", 0.3832, 0.1117, 0.484], ["H", "2i", 0.399, 0.808, 0.7134], ["H", "2i", 0.3958, 0.1624, 0.0454], ["H", "2i", 0.4583, 0.6461, 0.6277], ["O", "2i", 0.3939, 0.0717, 0.7994], ["O", "2i", 0.4601, 0.3389, 0.6307], ["N", "2i", 0.3361, 0.6105, 0.8169]], "relaxed_in": "r²SCAN+rVV10", "starting_structure": "a measured one from the Crystallography Open Database"}, "values": {"refractive_index_at_long_wavelengths": 1.92, "electronic_permittivity": 3.68, "refractive_index_at_589_nm": 2.1, "refractive_index_at_589_nm_by_polarisation": {"at 13° from a": 1.75, "at 40° from b": 1.9, "at 34° from c": 2.56}, "birefringence_at_long_wavelengths": 0.518, "birefringence_at_589_nm": 0.815, "abbe_number": null, "onset_of_direct_absorption_at_1_per_μm_eV": 2.32, "onset_above_band_gap_eV": 0.05, "onset_of_direct_absorption_at_10_per_μm_eV": 2.45, "direct_absorption_at_589_nm_per_μm": 0, "efficiency_of_an_ideal_solar_cell_0.5_μm_thick_by_direct_absorption_percent": 13.6}, "ground_state": {"method": "r²SCAN+rVV10", "program": "dft", "energy_above_hull_meV_per_atom": 215, "magnetic_order": "none"}, "notes_on_the_results": {"notes": ["Every transition is moved up by 0.70 eV, which makes the least direct gap 2.29 eV, as in HSE06. That is also its band gap, to within 0.02 eV.", "The transition across r²SCAN+rVV10's least direct gap, at the zone-boundary point k = (0.5, 0.5, 0.5), is forbidden or nearly so: its Kane energy 2|p|²/m is under 0.01 eV. The first transition at that point whose mean Kane energy is 1 eV or more lies 1.32 eV higher.", "Some polarisation reaches 1 per μm at 2.30 eV, and at 3.13 eV all of them do, a spread of 0.83 eV. The first polarisation lies at 26° from c and the last at 51° from b, 81° apart. In between, the strongest absorption falls back to 0.08 per μm, at 2.62 eV.", "Up to 9 eV, the mean ε₂, smoothed by 0.1 eV, has 6 peaks, of which the lowest in energy and the most prominent are 1.0 at 2.5 eV, 3.6 at 3.5 eV, 5.4 at 6.0 eV and 1.5 at 7.6 eV.", "The mean index doesn't rise from 656 nm to 486, where it is 2.04 and 1.88, so it has no Abbe number.", "Sunlight (AM1.5G) offers 9.4 mA/cm² above the band gap of 2.27 eV, of which a film 500 nm thick on a mirror, with no reflection at its front, absorbs 7.5. With only the radiative loss of a perfect absorber with that gap, a film's efficiency would be 13.6%.", "The remaining notes are on the crystal's structure and ground state.", "In our tests on crystals of molecules, so narrow a gap in r²SCAN+rVV10 was typically 25 to 40% narrower than HSE06's, which may itself be too narrow."]}, "run_times": {"this_property": ["HSE06 single point with band energies (68 atoms, 18 k-points, bands at 6 k-points): 29 s on 32 vCPUs (AMD EPYC).", "r²SCAN+rVV10 single point with independent-particle optics (68 atoms, 30 k-points, 260 bands, k·p interpolation between the k-points): 49 s on 16 vCPUs (Intel Xeon).", "r²SCAN+rVV10 single point with independent-particle optics (68 atoms, 30 k-points, 1 k-point for the optics, 87 empty bands): 39 s on 16 vCPUs (AMD EPYC).", "Together these used 39 vCPU-minutes."]}}